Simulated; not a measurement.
{"formula": "Ba12Ga7O", "space_group": "R-3", "property": "electric field gradients and quadrupole couplings", "method": {"name": "r²SCAN", "program": "dft", "known_error": "In our tests on 74 crystals, none a known magnet or with a U, 83 quadrupole couplings lay typically 10% from the measured ones, but small ones can be far off, and in four salts with nearly degenerate d orbitals Fe's Mössbauer splittings were mostly 1.6 to 3 times too large."}, "notes": ["The gradients are those of the magnetic state, whose order, uneven filling of the orbitals or slight distortion can give a site a gradient or an asymmetry that the structure's symmetry forbids. An NQR line leaves out the hyperfine field of that order, which would split it.", "The remaining notes are on the crystal's structure and ground state.", "r²SCAN can give a metal moments that are too large, or that the real one lacks, and can choose the wrong order."], "caution": "Some of these results are doubtful; see the notes after them.", "values": {"sites": null}, "structure": {"cell": {"a": 16.418, "c": 10.04}, "sites": [["Ba", "18f", 0.0224, 0.8753, 0.6631], ["Ba", "18f", 0.0292, 0.7695, 0.0634], ["Ga", "3a", 0, 0, 0], ["Ga", "18f", 0.0242, 0.5623, 0.0832], ["O", "3b", 0, 0, 0.5]], "relaxed_in": "r²SCAN", "starting_structure": "a calculated one from the Alexandria database"}, "ground_state": {"method": "r²SCAN", "program": "dft", "energy_above_hull_meV_per_atom": 76, "magnetic_order": "ferromagnetic", "kind_of_order_is_decided_in_this_method": false}, "notes_on_the_results": {"notes": ["The gradients are for atoms at rest. Vzz is the tensor's principal value of largest size, in 10²¹ V/m², and η its asymmetry. C_Q is the size of eQVzz/h, for ⁶⁹Ga, which has spin 3/2 and Q = +171 mb (Stone, IAEA, INDC(NDS)-0833, 2021). A site's number counts its element's sites in the structure's order. None is given as a value, since a gradient at Ga didn't settle.", "The gradient at Ga1 didn't settle, since its Vzz of about +6.05 changes by 6.29 on a coarser mesh of k-points.", "At Ga2, Vzz = −8.83 to −8.06 and η = 0.31 to 0.53, so ⁶⁹Ga has C_Q = 33.3 to 36.5 MHz and its NQR line at 17.4 to 18.6 MHz. A coarser mesh of k-points changes it by 17%.", "By Löwdin's projections, Ga2's p orbital along the axis of Vzz holds 0.86 electrons, and the two across it 0.72 each on average. These counts move charge from anions to cations, so they compare only between sites with like neighbours, and to about 0.03 electron. In our tests an imbalance of under 0.2 electron followed the gradient poorly.", "Vzz at other sites: Ba1 −6.28 to −5.72, Ba2 −10.7 to +10.5, O −0.36 to +0.21 (with η = 0.91, so of unsure sign). Vzz at Ba1 is unsure, since it changes much with the k-points.", "At another element's site that isn't called unsure, a coarser mesh of k-points may change the gradient by up to a quarter, or by 0.04 × 10²¹ V/m² where it is small.", "The remaining notes are on the crystal's structure and ground state.", "In its magnetic order, a distortion strains the crystal by up to 0.4% and shifts atoms by up to 0.08 Å, which is averaged out in the structure that is given."]}, "run_times": {"this_property": ["r²SCAN single point with electric field gradients, 2 runs (40 atoms, spin-polarised): 28 min (32 k-points) and 54 min (75 k-points) on 32 vCPUs (Intel Xeon).", "r²SCAN single point with electric field gradients, with its SCF unconverged, 2 runs (40 atoms, 32 k-points, spin-polarised): 17 to 35 min each on 16 vCPUs (AMD EPYC).", "r²SCAN single point (40 atoms, 75 k-points, spin-polarised): 45 min on 32 vCPUs (Intel Xeon).", "Together these used 82 vCPU-hours."]}}